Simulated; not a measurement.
{"formula": "TiMn5Co6", "space_group": "Immm", "property": "plasma frequency and Fermi velocity", "method": {"name": "r²SCAN", "program": "The DFT code and BoltzTraP2 26.3.1", "known_error": "In our tests on 28 metals, its plasma frequencies missed the measured ones by 13% in the median and were mostly too high, most of all in the magnets Fe and FeSn, at 1.7 and 2.6 times the measured."}, "notes": ["BoltzTraP2 interpolated the bands from 14700 irreducible k-points. The sums over the Fermi surface are at 300 K, without spin–orbit coupling. The plasma frequency is Drude's, unscreened. All electrons are taken to have one mean free path λ, which isn't calculated. Correlations that make electrons heavier are left out.", "These are the figures of the magnetic order that is given, and can change much with that order.", "The remaining notes are on the crystal's structure and ground state.", "r²SCAN puts the magnetic metals Cr, Fe and Co too low in energy beside many of their compounds, so one that has been made can seem unstable, most of all where that element is among its competing phases.", "r²SCAN can give a metal moments that are too large, or that the real one lacks, and can choose the wrong order.", "r²SCAN's large moments on Mn made several metals' volumes over 5% too large in our tests."], "values": {"plasma_frequency_eV": 3.15, "rms_fermi_velocity_1e5_m_per_s": 2.62, "resistivity_times_mean_free_path_1e-16_ohm_m2": 15.6, "lowest_plasma_frequency_eV": 2.92, "highest_plasma_frequency_eV": 3.36, "resistivity_times_mean_free_path_along_best_axis_1e-16_ohm_m2": 13.9, "resistivity_times_mean_free_path_along_worst_axis_1e-16_ohm_m2": 17.8, "spin_polarisation_of_current_percent": 46}, "structure": {"cell": {"a": 4.054, "b": 5.736, "c": 12.165}, "sites": [["Ti", "2a", 0, 0, 0], ["Mn", "2d", 0.5, 0, 0.5], ["Mn", "4i", 0, 0, 0.3336], ["Mn", "4j", 0.5, 0, 0.1676], ["Co", "4h", 0, 0.2489, 0.5], ["Co", "8l", 0, 0.2507, 0.1673]], "relaxed_in": "r²SCAN", "starting_structure": "a calculated one from the Alexandria database"}, "ground_state": {"method": "r²SCAN", "program": "dft", "energy_above_hull_meV_per_atom": 32, "magnetic_order": "ferrimagnetic"}, "notes_on_the_results": {"notes": ["The plasma frequency is 3.36 eV along b, 3.16 along c and 2.92 along a, with a root mean square of 3.15.", "The resistivity times λ is 13.9 × 10⁻¹⁶ Ω m² along b, 15.5 along c and 17.8 along a, with a harmonic mean of 15.6.", "The mean plasma frequency is 2.69 eV for the majority spin and 1.64 eV for the minority spin, which add in squares. In these sums the two spins have 0.59 and 0.07 states per eV and atom, with root-mean-square velocities of 2.36 and 4.23 × 10⁵ m/s. With one relaxation time, the current's spin polarisation is 46%, in favour of the majority spin."]}, "run_times": {"this_property": ["r²SCAN single point with band energies, 75 runs (12 atoms, 576 k-points, spin-polarised): from 18 s (bands at 319 k-points) to 2.1 min (bands at 334 k-points) on 16 vCPUs, summing to 50 min.", "BoltzTraP2, band interpolation and Boltzmann transport, 4 runs (12 atoms, 22 bands): from 8 s (98 irreducible k-points) to 26 s (1,734 irreducible k-points) on 4 vCPUs (Intel Xeon), summing to 54 s.", "BoltzTraP2, band interpolation and Boltzmann transport, 2 runs (12 atoms, 22 bands): 81 s (5,117 irreducible k-points) and 16 min (14,700 irreducible k-points) on 32 vCPUs.", "Together these used 23 vCPU-hours."]}}